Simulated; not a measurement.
{"formula": "Mg2ZnO3", "space_group": "P-3m1", "property": "point defect", "of": {"defect": "interstitial O"}, "method": {"name": "HSE06 supercell at one k-point, with the atoms held where r²SCAN left them after a search in PBEsol, and corrected for its size", "program": "VASP 6.6.1, with our DFT code for the band gap and the permittivities, and pydefect 0.10.1 for the correction", "known_error": "This sort of defect wasn't checked systematically, but donors' levels deeper than 0.1 eV were 0.3 eV from measured ones on average, and anion vacancies' 0.5 eV."}, "notes": ["Charges from +2 to −2 were calculated, in a supercell of 96 atoms whose images lie 10.4 Å apart. There, at one mean-value k-point, away from Γ, VASP relaxed 16 defect structures with PBEsol, and then, with r²SCAN, the best at each charge that the defect held. A relaxation stops, often at its first step in the second functional, once it is predicted to gain under 4 meV more in the first or 8 meV in the second, and that gain is counted. One that runs out of steps may have up to 50 meV left. The size correction (after Kumagai and Oba) uses a static permittivity of 12.3 to 14.2 by axis.", "Each charge's spin was chosen at a k-point that splits degenerate levels, and in PBEsol unless another came close there, so a higher one may be the true one. Only its likeliest places were calculated, so a lower one may have been missed. Only the nearest neighbours are listed, so longer bonds may be left out.", "The remaining notes are on the crystal's structure and ground state.", "The gap in r²SCAN is typically 20 to 30% too narrow, by our tests."], "caution": "Some of these results are doubtful; see the notes after them.", "values": {"host_band_gap_eV": 4.97, "stable_charges": [1, 0, -2], "transition_levels": [{"charges": "+1/0", "above_valence_band_eV": 0.3, "below_conduction_band_eV": 4.67}, {"charges": "0/-2", "above_valence_band_eV": 4.06, "below_conduction_band_eV": 0.9}]}, "structure": {"cell": {"a": 2.991, "c": 7.307}, "sites": [["Mg", "2d", "1/3", "2/3", 0.3341], ["Zn", "1a", 0, 0, 0], ["O", "1b", 0, 0, 0.5], ["O", "2d", "1/3", "2/3", 0.8283]], "relaxed_in": "r²SCAN", "starting_structure": "a calculated one from the Materials Project"}, "ground_state": {"method": "r²SCAN", "program": "our DFT code", "energy_above_hull_meV_per_atom": 34, "magnetic_order": "none"}, "notes_on_the_results": {"notes": ["VASP then ran HSE06 on four of the defect's structures and on the perfect cell, with the atoms held. Those are the states that were stable in r²SCAN or might become so, and the hybrid hasn't tested any other charge. The valence-band top is the perfect cell's highest level, moved by r²SCAN's step from its k-point to the true top, and the gap of 5.0 eV is HSE06's by our DFT code.", "As the Fermi level rises through the gap, the defect's charge goes from +1 to 0, then −2. (+1/0) lies 0.30 eV above the valence-band top and 4.67 eV below the conduction-band bottom. (0/−2) lies 4.06 eV above the valence-band top and 0.90 eV below the conduction-band bottom. It takes more than one electron at once (negative U), and there the charge −1 lies 0.29 eV higher.", "Counting from the valence-band top, the study from r²SCAN's energies, in the same gap, has (+1/0) at 0.96 eV; (0/−2) at 4.05 eV.", "At a charge of −2, it has 3 Zn at 1.85 Å and 1 Mg at 1.89 Å. At a charge of 0, it has 1 O at 1.44 Å. At a charge of +1, with one unpaired electron and 64% of the atoms' spin on four O, it has 1 O at 1.41 Å.", "At a charge of +1, HSE06 leaves a force of 2.0 eV/Å, net of any in the perfect cell, on an atom, so that state might gain up to some tenths of an eV by relaxing.", "HSE06 often makes so wide a gap too narrow, by a few tenths of an eV or, in the widest, by over 2 eV, so levels may lie further from one edge or both than is given, and one just inside the true gap may be missed.", "The remaining notes are on the crystal's structure and ground state.", "Learned potentials relaxed some other structures of this formula and put them higher, and DFT didn't calculate them, so one may still be lower."]}, "run_times": {"this_property": ["Our DFT code, r²SCAN single point (6 atoms, 243 k-points): 3 s on 4 vCPUs (AMD EPYC 9R45).", "Our DFT code, HSE06 single point with band energies (6 atoms, 147 k-points, bands at 3 k-points): 15 s on 16 vCPUs (AMD EPYC).", "Our DFT code, r²SCAN single point with band energies (6 atoms, 400 k-points, bands at 4 k-points): 3 s on 4 vCPUs (AMD EPYC 9R45).", "Our DFT code, r²SCAN DFPT Γ-point phonons, permittivity and Born charges with their ground state (6 atoms, 243 k-points, further k-points of its own for the field's response): 12 s on 4 vCPUs (AMD EPYC 9R45).", "pydefect, finite-size charge corrections, 18 runs: 2 to 4 s each on 4 vCPUs, summing to 42 s.", "Its runs, timed or not, include those on the perfect crystal, and the semilocal search for the defect's structures."]}}